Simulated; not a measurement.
{"formula": "C13H21BrMgO", "space_group": "P-1", "property": "effective masses", "method": {"name": "r²SCAN+rVV10 without spin–orbit coupling or phonons, as the bare bands' conductivity masses, averaged over each edge's carriers at 300 K", "program": "The DFT code and BoltzTraP2 26.3.1"}, "notes": ["A carrier's mass is the harmonic mean over directions.", "The distance to the next band is the least at one k-point, among the states within 0.1 eV of the edge.", "Values are capped at 50 mₑ. A heavier mass is only rough, and the interpolation's noise can make it far too light.", "Coordinates of k are in the reciprocal axes of the conventional cell.", "The remaining notes are on the crystal's structure and ground state.", "In a crystal of molecules, the gap in r²SCAN+rVV10 was typically 35 to 45% narrower than by G₀W₀ in our tests."], "caution": "Some of these results are doubtful; see the notes after them.", "values": {"electron_mass_mₑ": 4.8, "electron_masses_by_direction_mₑ": {"at 13° from [01−1]": 3.3, "at 13° from [110]": 5.3, "at 20° from [1−10]": 7.5}, "electron_density_of_states_mass_mₑ": 5.5, "effective_density_of_conduction_states_at_300_K_per_cm3": 3.2e+20, "conduction_bottom_at": "near k = (0.17, −0.33, 0.17)", "distance_to_the_next_conduction_band_eV": 0.01, "hole_mass_mₑ": 11, "hole_masses_by_direction_mₑ": {"at 3° from [1−1−1]": 3.9, "at 24° from b": 49, "at 25° from a": "over 50"}, "hole_density_of_states_mass_mₑ": 12, "effective_density_of_valence_states_at_300_K_per_cm3": 1e+21, "valence_top_at": "Γ", "distance_to_the_next_valence_band_eV": 0.0}, "structure": {"cell": {"a": 7.532, "b": 8.438, "c": 12.224, "alpha": 86.28, "beta": 81.87, "gamma": 63.23}, "sites": [["Mg", "2i", 0.0626, 0.4224, 0.3604], ["H", "2i", -0.0004, 0.5504, 0.0975], ["H", "2i", 0.0474, 0.701, 0.8408], ["H", "2i", 0.0642, 0.9765, 0.7573], ["H", "2i", 0.0709, 0.0959, 0.3164], ["H", "2i", 0.0984, 0.649, 0.1785], ["H", "2i", 0.1784, 0.863, 0.6314], ["H", "2i", 0.1779, 0.6206, 0.0349], ["H", "2i", 0.1975, 0.8791, 0.0934], ["H", "2i", 0.1024, 0.0749, 0.0128], ["H", "2i", 0.2975, 0.6683, 0.7996], ["H", "2i", 0.2649, 0.0864, 0.8301], ["H", "2i", 0.2962, 1.0327, 0.0933], ["H", "2i", 0.3786, 0.3767, 0.5832], ["H", "2i", 0.3653, 0.0069, 0.3859], ["H", "2i", 0.3263, 0.748, 0.3162], ["H", "2i", 0.4396, 0.5495, 0.6101], ["H", "2i", 0.3711, 0.0809, 0.6414], ["H", "2i", 0.4684, 0.2469, 0.772], ["H", "2i", 0.4469, 0.3598, 0.9628], ["H", "2i", 0.4856, 0.1276, 0.4224], ["H", "2i", 0.5497, 0.411, 0.789], ["C", "2i", 0.0775, 0.8695, 0.7063], ["C", "2i", 0.1555, 0.6976, 0.7703], ["C", "2i", 0.1369, 0.5586, 0.109], ["C", "2i", 0.2382, 0.9706, 0.0412], ["C", "2i", 0.308, 0.2995, 0.2357], ["C", "2i", 0.3043, 0.3784, 0.1301], ["C", "2i", 0.389, 0.4534, 0.6486], ["C", "2i", 0.3862, 0.9551, 0.8416], ["C", "2i", 0.3917, 0.8758, 0.9455], ["C", "2i", 0.4528, 0.2933, 0.0423], ["C", "2i", 0.4692, 0.1308, 0.2475], ["C", "2i", 0.489, 0.0406, 0.3586], ["C", "2i", 0.5271, 0.334, 0.7289], ["O", "2i", 0.1856, 0.5497, 0.702], ["Br", "2i", 0.0053, 0.2868, 0.5511]], "relaxed_in": "r²SCAN+rVV10", "starting_structure": "a measured one from the Crystallography Open Database"}, "ground_state": {"method": "r²SCAN+rVV10", "program": "dft", "energy_above_hull_meV_per_atom": 152, "magnetic_order": "none"}, "notes_on_the_results": {"notes": ["Holes, whose edge lies at Γ: 3.93 mₑ at 3° from [1−1−1], 49.4 at 24° from b and 130 at 25° from a, with a harmonic mean of 10.6. Their density-of-states mass, with all bands and valleys, is 11.8 mₑ. At the edge's own wavevector, the next band lies 0.17 eV lower. Among the states within 0.1 eV of the edge, that vertical distance falls to zero.", "A check of the slopes at some points suggests that the interpolation makes the holes about 11% too heavy.", "The remaining notes are on the crystal's structure and ground state.", "The crystal's relaxation moved far from the starting structure.", "Its volume ends 9% smaller than in the measured structure from which it began. The calculation leaves out thermal and zero-point expansion."], "on_the_method": {"known_error": "We have no test on crystals of molecules or on bands as narrow as its electrons' and holes', whose masses depend strongly on the functional, and whose real carriers often hop as small polarons."}}, "run_times": {"this_property": ["r²SCAN+rVV10 single point with band energies, 6 runs (74 atoms, 18 k-points): from 9 s (bands at 2 k-points) to 96 s (bands at 270 k-points) on 16 vCPUs, summing to 5.2 min.", "BoltzTraP2, band interpolation and Boltzmann transport (74 atoms, 10 bands, 564 irreducible k-points): 8 s on 4 vCPUs (Intel Xeon).", "Together these used 84 vCPU-minutes."]}}